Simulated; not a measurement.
{"formula": "FeC6O2N6H8", "space_group": "C2/m", "property": "band gap and magnetic moments under pressure", "method": {"name": "r²SCAN+rVV10, from cells of slightly less and more volume with the shape and atoms relaxed, at 0 K", "program": "dft", "known_error": "In our tests of r²SCAN on nine mostly stiff crystals without moments, the gap's dE/d ln V was on average 1.0 eV from the measured one and its dE/dP 7 meV per GPa, though a soft crystal's error per GPa can be many times that, and those tests say nothing of a magnet's slopes."}, "notes": ["The remaining notes are on the crystal's structure and ground state.", "Without a U, the gap in r²SCAN+rVV10 of a compound with moments on an open d shell can be several times too narrow.", "r²SCAN+rVV10 can choose the wrong magnetic order, or give one to a crystal that really has none."], "caution": "Some of these results are doubtful; see the notes after them.", "values": {"gap_slope_with_pressure_meV_per_GPa": null, "gap_slope_with_log_volume_eV": null, "least_direct_gap_slope_with_log_volume_eV": null, "log_moment_slope_with_log_volume": null, "hydrostatic_bulk_modulus_GPa": null}, "structure": {"cell": {"a": 11.922, "b": 7.385, "c": 6.346, "beta": 120}, "sites": [["Fe", "2a", 0, 0, 0], ["C", "4i", 0.2325, 0, 0.8823], ["C", "8j", 0.0831, 0.3473, 0.353], ["O", "4i", 0.1869, 0, 0.0523], ["N", "4i", 0.3758, 0, 0.5308], ["N", "8j", 0.0518, 0.2045, 0.264], ["H", "4i", 0.148, 0, 0.7003], ["H", "4i", 0.259, 0, 0.2216], ["H", "8j", 0.2097, 0.3786, 0.0936]], "relaxed_in": "r²SCAN+rVV10", "starting_structure": "a measured one from the Crystallography Open Database"}, "ground_state": {"method": "r²SCAN+rVV10", "program": "dft", "energy_above_hull_meV_per_atom": 306, "band_gap_eV": 1.12, "magnetic_order": "antiferromagnetic"}, "notes_on_the_results": {"notes": ["Under pressure the cell has a strain that costs next to nothing, so no slope is given.", "Its elastic constants didn't settle whether the structure is mechanically stable, and these results are for it with its symmetry kept."]}, "run_times": {"this_property": ["r²SCAN+rVV10 relaxation in a fixed cell, 7 runs (46 atoms, 96 k-points, spin-polarised): from 65 s (4 steps) to 3.2 min (11 steps) on 16 vCPUs (AMD EPYC), summing to 14 min."]}}